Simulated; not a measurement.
{"formula": "Sc4Co2RuGa", "space_group": "R-3m", "property": "magnetic ordering temperature, exchange couplings and magnons", "method": {"name": "r²SCAN linear response, with a classical Monte Carlo", "program": "The DFT code and UppASD 6.0.2"}, "notes": ["The spins are turned slightly, with all the electrons free to relax, and the energy is mapped on E = −Σ J e·e over pairs of unit vectors, so a positive J favours parallel spins.", "The model leaves out anisotropy, which can hold a collinear order against a small gain.", "The Curie–Weiss temperature is much rougher than an ordering temperature, and can have the wrong sign where couplings compete.", "A coupling's neighbours are the number of such pairs that an atom of its first site has, on average.", "An element's sites are numbered as they come in the structure.", "The remaining notes are on the crystal's structure and ground state.", "r²SCAN puts the magnetic metals Cr, Fe and Co too low in energy beside many of their compounds, so one that has been made can seem unstable, most of all where that element is among its competing phases.", "r²SCAN can give a metal moments that are too large, or that the real one lacks, and can choose the wrong order."], "caution": "Some of these results are doubtful; see the notes after them.", "structure": {"cell": {"a": 4.555, "c": 22.362}, "sites": [["Sc", "6c", 0, 0, 0.1201], ["Sc", "6c", 0, 0, 0.3712], ["Co", "6c", 0, 0, 0.2487], ["Ru", "3a", 0, 0, 0], ["Ga", "3b", 0, 0, 0.5]], "relaxed_in": "r²SCAN", "starting_structure": "a calculated one from the Alexandria database"}, "values": {"neel_temperature_K": null, "mean_field_temperature_K": null, "curie_weiss_temperature_K": -33, "model_keeps_the_order": false, "magnon_bandwidth_meV": null, "mean_spins_with_what_they_induce_μB": {"Co": 0.84}, "chief_couplings": [{"pair": "Co–Co", "distance_Å": 4.52, "neighbours": 2, "spins": "parallel", "J_meV": 5.5}, {"pair": "Co–Co", "distance_Å": 4.52, "neighbours": 1, "spins": "opposed", "J_meV": 3.3}, {"pair": "Co–Co", "distance_Å": 4.56, "neighbours": 2, "spins": "parallel", "J_meV": -2.7}, {"pair": "Co–Co", "distance_Å": 4.56, "neighbours": 4, "spins": "opposed", "J_meV": -0.8}, {"pair": "Co–Co", "distance_Å": 4.61, "neighbours": 3, "spins": "67% opposed", "J_meV": 2.5}, {"pair": "Co–Co", "distance_Å": 6.41, "neighbours": 3, "spins": "opposed", "J_meV": -13.0}, {"pair": "Co–Co", "distance_Å": 6.48, "neighbours": 1, "spins": "parallel", "J_meV": 20.7}, {"pair": "Co–Co", "distance_Å": 6.48, "neighbours": 2, "spins": "parallel", "J_meV": 13.0}, {"pair": "Co–Co", "distance_Å": 7.92, "neighbours": 6, "spins": "67% opposed", "J_meV": {"from": -3.6, "to": -2.5}}]}, "ground_state": {"method": "r²SCAN", "program": "dft", "energy_above_hull_meV_per_atom": 14, "magnetic_order": "antiferromagnetic"}, "notes_on_the_results": {"notes": ["In this calculation it is a metal. The moment on Sc1 (0.12 μB) counts as induced, and not as a spin. Induced moments are by Hirshfeld's partitioning.", "All of one atom's couplings add up to: Co +107 meV. In such a sum each counts as positive where it favours this order. The model fades them out between 12 and 24 Å, and each sum is of the faded ones, though the chief couplings are given whole. Pairs that the crystal's symmetry relates have different couplings in this order, which no Heisenberg model on a rigid lattice would give. One cause may be that the order strains the cell, so that the pairs' lengths differ from those listed by up to 0.03 Å. The couplings are therefore averaged, and then add up to: Co +114 meV. In the model, parallel spins lie 61 meV per spin above this order, with the structure held.", "In the model this order is stable against every small turn, so no spiral, canting or other order lies lower. That is for the averaged couplings. With those that were calculated, a small turn lowers this order's energy markedly, so a canted state or another order may lie lower.", "In a classical Monte Carlo (UppASD) it orders at 361 K, against 440 K in mean field. Moments this small change their size as they turn, which the model leaves out, so the temperatures may be wrong by a factor of two or more.", "Magnons, by UppASD's linear spin-wave theory without anisotropy: their band is 407 meV wide, and long waves travel at 140 km/s in the fastest direction. The long waves' speed in the slowest direction couldn't be settled. The higher magnons would be broadened by the electrons' spin flips. The model holds these small moments at a fixed size, so its magnons may be far off.", "Since the couplings that were calculated leave this order far from stable, neither its ordering temperatures nor its magnons count as values.", "The response is on a k-mesh of 384 points, with a smearing of 0.1 eV.", "A metal's distant couplings converge slowly. In our test on 142 metals of up to 16 atoms, by the force theorem, a k-mesh 1.5 times as fine, with the couplings faded out by 36 Å, changed the mean-field temperature by a median 1%. It changed those stiffnesses and magnon speeds that we would give as values by a median 3%, and one in ten by over 14%, and it reversed the order's stability against small turns in 9 of the metals.", "The remaining notes are on the crystal's structure and ground state.", "In its magnetic order, a distortion shifts atoms by up to 0.02 Å, which is averaged out in the structure that is given."]}, "run_times": {"this_property": ["r²SCAN single point (16 atoms, 72 k-points, spin-polarised, light settings): 7 s on 16 vCPUs (AMD EPYC).", "r²SCAN single point with exchange couplings (16 atoms, 384 k-points, spin-polarised): 12 min on 16 vCPUs (Intel Xeon).", "UppASD, classical Heisenberg Monte Carlo temperature scan with the model's ground state and spin waves (4 spins and 1,772 couplings per cell, supercells of some thousands of spins): 6.6 min on 2 vCPUs (AMD EPYC).", "Together these used 3.4 vCPU-hours."]}}